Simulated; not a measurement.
{"formula": "AgPb2NpS5", "space_group": "Cmc2_1", "property": "electric field gradients and quadrupole couplings", "method": {"name": "r²SCAN+rVV10", "program": "dft", "known_error": "In our tests on 74 crystals, none a known magnet or with a U, 83 quadrupole couplings lay typically 10% from the measured ones, but small ones can be far off, and in four salts with nearly degenerate d orbitals Fe's Mössbauer splittings were mostly 1.6 to 3 times too large."}, "notes": ["The gradients are for atoms at rest. Vzz is the tensor's principal value of largest size. A coupling is the size of eQVzz/h, for the isotope's tabulated quadrupole moment Q (Stone, IAEA, INDC(NDS)-0833, 2021). A site's number counts its element's sites in the structure's order.", "Spin–orbit coupling is left out, which can move the gradients at and beside Pb and Np. In our tests it moved some heavy elements' by next to nothing, and Bi's in Bi₂Se₃ by over half.", "We haven't compared a gradient at Pb1 and Pb2 with measurement, so the known error doesn't cover it.", "The gradients are those of the magnetic state, whose order, uneven filling of the orbitals or slight distortion can give a site a gradient or an asymmetry that the structure's symmetry forbids. Where it makes a site's atoms differ, the largest is given. An NQR line leaves out the hyperfine field of that order, which would split it.", "The remaining notes are on the crystal's structure and ground state.", "A partly filled 5f shell has several states in r²SCAN, and a calculation can end in one that is up to 0.1 eV per atom above the lowest, with another gap and another ranking of the magnetic orders.", "The ground state's moments on neptunium are the spins alone, without the orbital moments that spin–orbit coupling brings. The real moments on neptunium, and their order, may be quite different, or they may vanish.", "r²SCAN puts the filled 5f levels of neptunium too high and the empty ones too low, so the real gap may be much wider than r²SCAN's.", "r²SCAN+rVV10 can choose the wrong magnetic order, or give one to a crystal that really has none."], "caution": "The crystal's structure or ground state is in some doubt; see the notes after the results.", "structure": {"cell": {"a": 4.014, "b": 17.003, "c": 12.759}, "sites": [["Ag", "4a", 0, 0.0649, 0], ["Pb", "4a", 0, 0.3871, 0.1466], ["Pb", "4a", 0, 0.4019, 0.7842], ["Np", "4a", 0, 0.2854, 0.4201], ["S", "4a", 0, -0.001, 0.1713], ["S", "4a", 0, 0.1336, 0.441], ["S", "4a", 0, 0.2094, 0.0556], ["S", "4a", 0, 0.2275, 0.7815], ["S", "4a", 0, 0.4328, 0.3814]], "relaxed_in": "r²SCAN+rVV10", "starting_structure": "a calculated one from the Alexandria database"}, "values": {"sites": {"Ag": {"Vzz_1e21_V_per_m2": -8.69, "asymmetry": 0.72}, "Pb1": {"Vzz_1e21_V_per_m2": 29.2, "asymmetry": 0.19}, "Pb2": {"Vzz_1e21_V_per_m2": 13.1, "asymmetry": 0.21}, "Np": {"Vzz_1e21_V_per_m2": null}, "S1": {"Vzz_1e21_V_per_m2": -2.37, "asymmetry": 0.3, "Vzz_axis": "along c", "isotope": "33S", "quadrupole_coupling_size_MHz": 3.97, "highest_NQR_line_MHz": 2.02}, "S2": {"Vzz_1e21_V_per_m2": -3.42, "asymmetry": 0.49, "Vzz_axis": "at 21° to its shortest bond (to Np)", "isotope": "33S", "quadrupole_coupling_size_MHz": 5.73, "highest_NQR_line_MHz": 2.98}, "S3": {"Vzz_1e21_V_per_m2": 4.96, "asymmetry": 0.03, "Vzz_axis": "towards a neighbouring Ag", "isotope": "33S", "quadrupole_coupling_size_MHz": 8.32, "highest_NQR_line_MHz": 4.16}, "S4": {"Vzz_1e21_V_per_m2": 2.6, "asymmetry": 0.37, "Vzz_axis": "towards a neighbouring Pb", "isotope": "33S", "quadrupole_coupling_size_MHz": 4.36, "highest_NQR_line_MHz": 2.23}, "S5": {"Vzz_1e21_V_per_m2": -2.52, "asymmetry": 0.48, "Vzz_axis": "towards a neighbouring Np", "isotope": "33S", "quadrupole_coupling_size_MHz": 4.23, "highest_NQR_line_MHz": 2.19}}}, "ground_state": {"method": "r²SCAN+rVV10", "program": "dft", "energy_above_hull_meV_per_atom": 70, "magnetic_order": "ferromagnetic", "kind_of_order_is_decided_in_this_method": false}, "notes_on_the_results": {"notes": ["In 10²¹ V/m², Vzz comes out as −14.9 (asymmetry 0.76) at Np. That isn't given as a value, since the f shell may be partly filled, and this calculation can't be relied on for which of its orbitals are filled.", "By Löwdin's projections, S2's p orbital along the axis of Vzz holds 1.55 electrons, and the two across it 1.50 each on average; S3's p orbital along the axis of Vzz holds 1.49 electrons, and the two across it 1.52 each on average; S4's p orbital along the axis of Vzz holds 1.49 electrons, and the two across it 1.51 each on average. These counts move charge from anions to cations, so they compare only between sites with like neighbours, and to about 0.03 electron. In our tests an imbalance of under 0.2 electron followed the gradient poorly.", "The remaining notes are on the crystal's structure and ground state.", "The magnetic order is undecided, since the lowest states are too close to rank with confidence.", "The gap depends on the order: in r²SCAN+rVV10 and on the same k-points, another state, with opposed spins and no net moment, has a gap that is 0.07 eV wider."]}, "run_times": {"this_property": ["r²SCAN+rVV10 single point with electric field gradients (18 atoms, 120 k-points, spin-polarised): 3.6 min on 16 vCPUs (Intel Xeon).", "r²SCAN+rVV10 single point (18 atoms, 120 k-points, spin-polarised): 3.9 min on 16 vCPUs (Intel Xeon).", "Together these used 2.0 vCPU-hours."]}}